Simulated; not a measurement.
{"formula": "LiPd7", "space_group": "Fm-3m", "property": "electric field gradients and quadrupole couplings", "method": {"name": "r²SCAN", "program": "our DFT code", "known_error": "In our tests on 74 crystals, none a known magnet or with a U, 83 quadrupole couplings lay typically 10% from the measured ones, but small ones can be far off, and in four salts with nearly degenerate d orbitals Fe's Mössbauer splittings were mostly 1.6 to 3 times too large."}, "notes": ["The gradients are for atoms at rest. Vzz is the tensor's principal value of largest size. A coupling is the size of eQVzz/h, for the isotope's tabulated quadrupole moment Q (Stone, IAEA, INDC(NDS)-0833, 2021). A site's number counts its element's sites in the structure's order.", "The gradients are those of the magnetic state, whose order, uneven filling of the orbitals or slight distortion can give a site a gradient or an asymmetry that the structure's symmetry forbids. Where it makes a site's atoms differ, the largest is given. An NQR line leaves out the hyperfine field of that order, which would split it."], "caution": "Some of these results are doubtful; see the notes after them.", "values": {"sites": {"Li": {"Vzz_1e21_V_per_m2": 0.0}, "Pd1": {"Vzz_1e21_V_per_m2": 0.0}, "Pd2": {"Vzz_1e21_V_per_m2": -2.06, "asymmetry": 0.94, "Vzz_axis": "along ⟨110⟩ (towards a neighbouring Pd)", "isotope": "105Pd", "quadrupole_coupling_size_MHz": 32.9, "highest_NQR_line_MHz": 8.78}}}, "structure": {"cell": {"a": 7.756}, "sites": [["Li", "4a", 0, 0, 0], ["Pd", "4b", 0.5, 0.5, 0.5], ["Pd", "24d", 0, 0.25, 0.25]], "relaxed_in": "r²SCAN", "starting_structure": "a calculated one from the Materials Project"}, "ground_state": {"method": "r²SCAN", "program": "our DFT code", "energy_above_hull_meV_per_atom": 0, "magnetic_order": "ferromagnetic", "kind_of_order_is_decided_in_this_method": false}, "notes_on_the_results": {"notes": ["By Löwdin's projections, Pd2's d orbitals hold 9.32 electrons, and dxy + dx²−y² − (dxz + dyz)/2 − dz² is +0.03, with z along the axis of Vzz. These counts move charge from anions to cations, so they compare only between sites with like neighbours, and to about 0.03 electron. A positive imbalance makes Vzz more positive, but uneven p orbitals, which aren't counted, often outweigh it.", "The gradient at Pd2 is what is left of large parts that cancel. In our repeats of gradients over 0.3 × 10²¹ V/m² that passed our other checks, our DFT code's and VASP's sizes differed by over a quarter at 3 of 36 sites of Pd and 12 of 55 of Pt.", "Where the asymmetry is near 1, Vzz's sign and axis say little.", "The remaining notes are on the crystal's structure and ground state.", "The magnetic order is undecided, since the lowest states are too close to rank with confidence. DFT often gives a metal weak moments that the real one lacks, so this one's may not be real."]}, "run_times": {"this_property": ["Our DFT code, r²SCAN single point with electric field gradients (8 atoms, 15×15×15 k-mesh, spin-polarised): 25 s on 16 vCPUs (AMD EPYC).", "Our DFT code, r²SCAN single point with electric field gradients (8 atoms, 12×12×12 k-mesh, spin-polarised): 68 s on 4 vCPUs (AMD EPYC).", "Our DFT code, r²SCAN single point (8 atoms, 9×9×9 k-mesh, spin-polarised): 48 s on 4 vCPUs (AMD EPYC).", "Together these used 14 vCPU-minutes."]}}